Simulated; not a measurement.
{"formula": "Nb5Te4", "space_group": "I4/m", "property": "phonon spectrum", "method": {"name": "harmonic phonons by finite displacements in r²SCAN", "program": "Our DFT code for the forces and phonopy 4.13 for the interpolation, with our own scripts for the force constants and sums", "known_error": "In our tests of r²SCAN, 11 of 136 crystals with a measured structure had an imaginary mode, and in 7 crystals whose lowest mode was at 20i to 73i cm⁻¹, VASP's lay within 9 cm⁻¹ of it."}, "notes": ["The force constants are from frozen waves at 4 distinct wavevectors, on a superlattice that is at least 7 Å across.", "The electrons are smeared by 0.15 eV, which weakens any anomaly that comes from the Fermi surface.", "The zone's boundary is listed only where a wave doubles the cell.", "In a metal an imaginary mode can depend on the functional: in our test on a compound without moments, one of about 70i cm⁻¹ in r²SCAN was a real 75 in PBEsol.", "The k-points can move a metal's low modes far: in our tests a denser mesh raised one by half in one metal, and made a large imaginary one real in another.", "The dispersion's lines are in the reciprocal axes of the conventional cell, and run from Γ up to the wave that doubles the primitive cell. A point with * is interpolated, which is least sure for the lowest branches, and can make a real mode imaginary. On a superlattice under 10 Å across, a low mode with * can be off by half or more, as one was in our test of HfVGe. A mode with * that lies below the lowest calculated one may be the interpolation's own error.", "A negative frequency is an imaginary one.", "Wavevectors q are in the reciprocal axes of the conventional cell. After ≡ comes the shortest equivalent one.", "The values leave out spin–orbit coupling.", "The remaining notes are on the crystal's structure and ground state.", "A real form can lie above another if it is made at high pressure or temperature. DFT can also misrank two forms, as r²SCAN puts rutile above anatase, and hcp Co above bcc."], "caution": "Some of these results are doubtful; see the notes after them.", "structure": {"cell": {"a": 10.377, "c": 3.709}, "sites": [["Nb", "2a", 0, 0, 0], ["Nb", "8h", 0.3131, 0.382, 0], ["Te", "8h", 0.0624, 0.2844, 0]], "relaxed_in": "r²SCAN", "starting_structure": "a measured one from the Crystallography Open Database"}, "values": {"has_imaginary_modes": true, "most_imaginary_frequency_cm-1": -55, "most_imaginary_at": "q = (1/2, 0, 1/2)", "highest_frequency_cm-1": 242, "optical_frequencies_at_gamma_cm-1": [82, 85, 107, 107, 115, 115, 127, 137, 141, 142, 164, 164, 166, 171, 172, 192, 199, 199, 208, 213, 213, 230, 230, 242], "frequencies_at_zone_boundary_cm-1": {"q = (1/2, 0, 1/2)": [-55, -45, -33, -8, 95, 107, 108, 111, 124, 133, 138, 140, 149, 156, 159, 163, 176, 180, 193, 198, 201, 204, 210, 211, 216, 219, 221], "q = (1/2, 1/2, 0)": [35, 45, 59, 80, 92, 96, 103, 113, 114, 122, 134, 135, 145, 162, 166, 175, 176, 187, 195, 197, 198, 206, 207, 217, 223, 230, 236], "q = (0, 0, 1) ≡ (1, 0, 0)": [54, 65, 84, 90, 90, 99, 99, 105, 105, 110, 130, 140, 147, 165, 166, 166, 184, 191, 191, 201, 206, 207, 212, 212, 222, 222, 231]}, "dispersion_cm-1": {"(ζ, 0, 0)": {"ζ = 0": [0, 0, 0, 82, 85, 107, 107, 115, 115, 127, 137, 141, 142, 164, 164, 166, 171, 172, 192, 199, 199, 208, 213, 213, 229, 229, 242], "ζ = 1/2*": [38, 42, 61, 75, 89, 102, 104, 112, 114, 122, 135, 136, 145, 156, 170, 176, 179, 185, 189, 195, 197, 207, 217, 217, 223, 224, 238], "ζ = 1": [54, 65, 84, 90, 90, 99, 99, 105, 105, 110, 130, 140, 147, 165, 166, 166, 184, 191, 191, 201, 206, 207, 212, 212, 222, 222, 231]}, "(ζ, ζ, 0)": {"ζ = 0": [0, 0, 0, 82, 85, 107, 107, 115, 115, 127, 137, 141, 142, 164, 164, 166, 171, 172, 192, 199, 199, 208, 213, 213, 229, 229, 242], "ζ = 1/4*": [20, 30, 49, 74, 89, 100, 110, 111, 118, 127, 132, 138, 144, 163, 164, 173, 174, 181, 189, 197, 198, 207, 212, 218, 224, 229, 240], "ζ = 1/2": [35, 45, 59, 80, 92, 96, 103, 113, 114, 122, 134, 135, 145, 162, 166, 175, 176, 187, 195, 197, 198, 206, 207, 217, 223, 230, 236]}, "(0, 0, ζ)": {"ζ = 0": [0, 0, 0, 82, 85, 107, 107, 115, 115, 127, 137, 141, 142, 164, 164, 166, 171, 172, 192, 199, 199, 208, 213, 213, 229, 229, 242], "ζ = 1/2*": [-56, -40, -40, 8, 93, 101, 109, 109, 133, 135, 135, 148, 152, 152, 153, 155, 176, 190, 190, 194, 202, 207, 210, 210, 217, 217, 219], "ζ = 1": [54, 65, 84, 90, 90, 99, 99, 105, 105, 110, 130, 140, 147, 165, 166, 166, 184, 191, 191, 201, 206, 207, 212, 212, 222, 222, 231]}}, "density_of_states": {"bin_width_cm-1": 20, "percent_of_modes": [1, 2, 3, 4, 9, 10, 10, 12, 10, 13, 15, 8, 0], "percent_imaginary": 3.3}, "mean_frequency_cm-1": null, "zero_point_energy_meV_per_atom": null, "vibrational_entropy_J_per_K_mol_atoms": null, "isochoric_heat_capacity_J_per_K_mol_atoms": null}, "ground_state": {"method": "r²SCAN", "program": "our DFT code", "energy_above_hull_meV_per_atom": 17, "magnetic_order": "none"}, "notes_on_the_results": {"notes": ["The imaginary modes weren't calculated again with more k-points, although too few can make one where the bands are steep.", "There are imaginary modes at 1 of the 4 wavevectors that were calculated. The lowest calculated mode is 55i cm⁻¹ at q = (1/2, 0, 1/2). It has 62% of its kinetic energy on Nb and 38% on Te. Nb moves furthest. So the crystal, as calculated, would distort at 0 K, unless zero-point motion prevents it. Heat can make such a structure stable, which harmonic phonons can't show.", "The sums over the modes don't count as values, since they need every mode to be real. With every imaginary mode, which is 3.3% of all, taken as a real one of the same size, the sums over the zone give a mean frequency of 148 cm⁻¹, a zero-point energy of 27.5 meV per atom, and at 298 K an entropy of 36.9 and a heat capacity of 23.8 J/(K·mol of atoms).", "The remaining notes are on the crystal's structure and ground state.", "The crystal lies 17 meV per atom above another structure of this formula, one from the Materials Project in space group I4/m too, with much the same sites but 8% larger in volume."]}, "run_times": {"this_property": ["Our DFT code, r²SCAN single point (9 atoms, 384 k-points): 22 s on 4 vCPUs (AMD EPYC).", "Our DFT code, r²SCAN single point, 40 runs: from 19 s (9 atoms, 384 k-points) to 1.9 min (18 atoms, 192 k-points) on 16 vCPUs, summing to 32 min.", "phonopy, phonon spectrum and thermal properties from given force constants (9 atoms): 2 s on 4 vCPUs (Intel Xeon).", "phonopy, phonon density of states from given force constants (9 atoms): 1 s on 4 vCPUs (Intel Xeon).", "phonopy, phonon dispersion from given force constants (9 atoms): 1 s on 4 vCPUs (Intel Xeon).", "Together these used 8.4 vCPU-hours."]}}